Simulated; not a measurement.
{"formula": "Hf2IrN2", "space_group": "I4/mmm", "property": "band gap", "method": {"name": "HSE06, without phonons or spin–orbit coupling", "program": "dft", "known_error": "In our tests HSE06 left no gap in two magnets that are measured to have one of about 1 eV or more."}, "notes": ["The calculation keeps the crystal's symmetry, so it could miss a gap that needs orbitals or charges to order, or atoms to pair.", "An atomic sphere holds only a third to three quarters of a 4d or 5d ion's spin."], "caution": "Some of these results are doubtful; see the notes after them.", "structure": {"cell": {"a": 3.164, "c": 12.321}, "sites": [["Hf", "4e", 0, 0, 0.3515], ["Ir", "2a", 0, 0, 0], ["N", "4e", 0, 0, 0.1712]], "relaxed_in": "r²SCAN", "starting_structure": "a calculated one, made by putting other elements into a structure from the Materials Project or the Crystallography Open Database and relaxing it with the learned potential PET-OMat"}, "values": {"band_gap_eV": 0.0, "sizes_of_the_largest_moments_within_atomic_spheres_μB": {"Ir": 0.35}}, "ground_state": {"method": "r²SCAN", "program": "dft", "energy_above_hull_meV_per_atom": 47, "band_gap_eV": 0.0, "band_gap_with_spin_orbit_eV": 0.0, "magnetic_order": "ferromagnetic", "kind_of_order_is_decided_in_this_method": false}, "notes_on_the_results": {"notes": ["Neither spin has a gap at the Fermi level in HSE06.", "HSE06's run for the gap ends with other moments than the ground state's: the net moment per formula unit goes from 0.09 to 0.56 μB.", "The remaining notes are on the crystal's structure and ground state.", "The magnetic order is undecided, since the lowest states are too close to rank with confidence. DFT often gives a metal weak moments that the real one lacks, so this one's may not be real."]}, "run_times": {"this_property": ["HSE06 single point with band energies (5 atoms, 243 k-points, bands at 7 k-points, spin-polarised): 24 s on 16 vCPUs (AMD EPYC).", "PBEsol+U single point (5 atoms, 75 k-points, spin-polarised): 8 s on 4 vCPUs (AMD EPYC).", "HSE06 single point (5 atoms, 243 k-points, spin-polarised): 17 s on 16 vCPUs (AMD EPYC).", "Together these used 11 vCPU-minutes."]}}